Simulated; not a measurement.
{"material": "HfO2 with Y on 6.25% of the cation sites and Ta on 6.25% of the cation sites, as a (001) film at -2% biaxial strain", "series": ["Fluorite oxides with 2 Y on cation sites and 2 Ta on cation sites, in a cell of 32 formula units, as a (001) film at -2% strain: the host changes", "HfO2 with 2 Y on cation sites and 2 Ta on cation sites, in a cell of 32 formula units, as a (001) film: the strain changes", "HfO2 with 2 X on cation sites and 2 Ta on cation sites, in a cell of 32 formula units, as a (001) film at -2% strain: the element X changes"], "method": "Plane-wave PAW DFT in our DFT code, with static nuclei, in a neutral periodic cell of 32 formula units, Hf28Y2Ta2O64. Structures were searched with the learned potential PET-MAD, which also proposed the steps, and relaxed on r²SCAN+rVV10's forces at the k-point (¼, ¼, ¼). Values in r²SCAN, PBEsol and LDA are each relaxed again in that functional, on its own lattice, and HSE06's are single points on the r²SCAN+rVV10 structures. Energies, gaps and charges are taken on four k-points that include Γ, after a search for lower electronic states, which also tries spin in the main method, and in the others if the gap is narrow. A gap is between the last filled and the first empty level there, a defect's included. The smooth cutoff is centred at 570 eV, or 510 eV in HSE06. The film is a bulk cell with no surfaces, whose plane is held at this strain from the same composition's stress-free polar phase (positive is tensile). It can stretch and shear out of that plane. The polar phase's long axis is a, its polar and spacer layers alternate along b, and its polar axis is c. Space groups are those of the pure oxides. The starting state was tested for a plateau by relaxing its atoms further, towards 0.001 eV/Å, and then its cell if they moved, and any fall of over 0.5 meV per formula unit was kept. The reversed states and any minimum on a route weren't tested so. The cations are in one fixed quasi-random arrangement. Coordinations are Hoppe's effective ones, with their weighted bond lengths. The dopants' and vacancies' sites aren't searched again in the reversed state, so it can differ in energy. Uniform reversal is a climbing elastic band on which the rows of anions along c are held in step, as is the ions' net shift along a and b. The atoms are otherwise free. A barrier is its top over the starting state. That top wasn't tested for a second unstable direction, so a lower way may lie beside it. The polarisation is half the charge that a reversal moves along c, by Berry phases. Those phases, and the images' and the reversed state's energies, are at (¼, ¼, ¼). The steepest slope is the field along c at which the band's own path would run downhill throughout. Nothing is relaxed in a field, so it only estimates the intrinsic coercive field. Real films switch by nuclei and moving walls, at lower fields. The free path holds no atoms, and its barrier depends on the cell's size. It was searched with PET-MAD, on which its way between the saddles rests. The other methods have only the saddle that is highest in the main one.", "known_errors": ["The checks against measurements give mean differences, for r²SCAN+rVV10 unless another method is named. Our marks were set beforehand. A value's is in brackets, and changes between compositions or stresses have to be within 50% of their size, with 80% going the right way.", "The polarisation by the tetragonal route, against spontaneous ones inferred from Y-doped HfO2 films: 12% off on 3 values (mark 20%). This met our marks.", "That polarisation, against √3 times the remanent one of (111) HfO2 films with Ce, Y or Zr: 2.1 times as large on 5 values (mark 20%); the changes are 46% off; 2 of 2 go the right way. This missed our marks. A remanent value counts only the part of a film that is polar and switches.", "The steepest slope of a uniform reversal's energy against its polarisation, on the route where it's least, against the coercive fields along c of (111) HfO2 films with Ce, Y or Zr: 7.7 times as large on 5 values (mark 50%). This missed our marks. Films switch by nuclei and moving walls.", "Barriers have no measured values. Other dopants weren't checked, nor the effects of vacancies or strain.", "VASP's r²SCAN+rVV10 differs by 4% on 22 barriers (of 74 meV per formula unit on average).", "In undoped crystals, on 24 barriers (of 106 meV per formula unit on average), the differences from the RPA are 5% for r²SCAN+rVV10, 7% for r²SCAN, 5% for PBEsol, 9% for LDA and 12% for HSE06.", "The free path is searched twice, the second time harder, and the lower sound one is kept. ", "Our DFT code warns that the Berry phases' mesh is coarse, but 2×2×4 k-points changed 15 polarisations by 0.3% at most.", "Another quasi-random arrangement of the dopants changed 48 uniform barriers by 11% on average, and 37 meV per formula unit at most."], "doubts": ["Some of these results are doubtful; see the notes after them."], "starting_state": {"r²SCAN+rVV10": {"a_b_c_A": [5.134, 4.929, 5.125], "angles_deg": [89.7, 89.9, 90.0], "volume_per_cation_site_A3": 32.42, "by_element": {"Y": {"coordination": 6.8, "bond_A": 2.235, "bader_charge_e": 2.24}, "Hf": {"coordination": 6.8, "bond_A": 2.116, "bader_charge_e": 2.73}, "Ta": {"coordination": 6.7, "bond_A": 2.035, "bader_charge_e": 3.04}, "O": {"coordination": 3.4, "bond_A": 2.112, "bader_charge_e": -1.36}}, "mean_anion_shifts_from_fluorite_A": {"tetragonal_along_a": 0.338, "polar_along_c": 0.298, "antipolar_along_c": 0.297}, "mean_stress_in_the_plane_GPa": -10.3}, "gap_eV": {"r²SCAN+rVV10": 4.24, "HSE06": 5.39}}, "uniform_reversal": {"by the tetragonal structure": {"motion": "The threefold oxygens go back through their fluorite sites, and the same layers end polar.", "barrier_meV_per_formula_unit": {"r²SCAN+rVV10": 75.2, "r²SCAN": 91.7, "PBEsol": 87.8, "LDA": 63.7, "HSE06": 68.0}, "polarisation_uC_per_cm2": {"r²SCAN+rVV10": 59.6, "r²SCAN": 57.9, "PBEsol": 59.6, "LDA": 61.4}, "steepest_slope_as_a_field_there_and_back_MV_per_cm": {"r²SCAN+rVV10": [16.6, 18.8], "r²SCAN": [21.4, 24.1], "PBEsol": [20.3, 24.4], "LDA": [16.1, 17.0]}, "reversed_state's_energy_meV_per_formula_unit": {"r²SCAN+rVV10": -3.9, "r²SCAN": -3.9, "PBEsol": -3.7, "LDA": -3.8}, "r²SCAN+rVV10": {"tetragonal_minimum": "yes", "anions'_mean_travel_against_the_cations_A": 0.595, "effective_charge_of_an_anion_over_that_travel_e": -2.02, "images": {"charge_switched_uC_per_cm2": [0.0, 7.1, 14.6, 23.5, 34.6, 44.7, 58.3, 72.7, 84.5, 95.3, 104.1, 111.8, 119.1], "energy_meV_per_formula_unit": [0.0, 10.2, 34.3, 59.7, 70.6, 66.0, 60.9, 67.9, 75.0, 63.8, 35.8, 7.9, -3.9], "largest_force_left_eV_per_A": 0.03}}, "top": {"r²SCAN+rVV10": {"a_b_c_A": [5.134, 4.929, 5.127], "angles_deg": [90.7, 89.5, 90.0], "volume_per_cation_site_A3": 32.44, "by_element": {"Y": {"coordination": 7.3, "bond_A": 2.269, "bader_charge_e": 2.25}, "Hf": {"coordination": 6.6, "bond_A": 2.115, "bader_charge_e": 2.73}, "Ta": {"coordination": 5.8, "bond_A": 1.998, "bader_charge_e": 3.04}, "O": {"coordination": 3.3, "bond_A": 2.113, "bader_charge_e": -1.36}}, "mean_anion_shifts_from_fluorite_A": {"tetragonal_along_a": 0.268, "polar_along_c": -0.113, "antipolar_along_c": -0.081}, "mean_stress_in_the_plane_GPa": -10.7}, "gap_eV": {"r²SCAN+rVV10": 4.34, "HSE06": 5.5}}}, "with the layers changing roles": {"motion": "The spacer layers turn polar as the polar ones turn into spacers. Halfway is the Pbcn structure, or the tetragonal one where the antipolar shift vanishes.", "barrier_meV_per_formula_unit": {"r²SCAN+rVV10": 76.5, "r²SCAN": 75.7, "PBEsol": 69.8, "LDA": 66.9, "HSE06": 69.2}, "polarisation_uC_per_cm2": {"r²SCAN+rVV10": 59.7, "r²SCAN": 58.1, "PBEsol": 59.8, "LDA": 61.6}, "steepest_slope_as_a_field_there_and_back_MV_per_cm": {"r²SCAN+rVV10": [17.7, 18.8], "r²SCAN": [17.4, 18.2], "PBEsol": [16.7, 17.9], "LDA": [16.5, 18.0]}, "reversed_state's_energy_meV_per_formula_unit": {"r²SCAN+rVV10": -1.8, "r²SCAN": -1.9, "PBEsol": -1.7, "LDA": -1.6}, "antipolar_shift_near_halfway_A": {"r²SCAN+rVV10": 0.02, "r²SCAN": 0.01, "PBEsol": 0.01, "LDA": 0.01}, "r²SCAN+rVV10": {"anions'_mean_travel_against_the_cations_A": 0.597, "effective_charge_of_an_anion_over_that_travel_e": -2.02, "images": {"charge_switched_uC_per_cm2": [0.0, 10.0, 21.5, 35.7, 51.5, 71.0, 84.3, 89.6, 95.1, 100.4, 105.8, 112.0, 119.5], "energy_meV_per_formula_unit": [0.0, 19.5, 58.2, 75.7, 67.6, 69.6, 76.3, 74.2, 66.2, 51.9, 32.3, 10.1, -1.8], "largest_force_left_eV_per_A": 0.04}}, "top": {"r²SCAN+rVV10": {"a_b_c_A": [5.134, 4.929, 5.123], "angles_deg": [89.8, 91.1, 90.0], "volume_per_cation_site_A3": 32.4, "by_element": {"Y": {"coordination": 7.4, "bond_A": 2.265, "bader_charge_e": 2.25}, "Hf": {"coordination": 6.6, "bond_A": 2.115, "bader_charge_e": 2.73}, "Ta": {"coordination": 6.1, "bond_A": 2.009, "bader_charge_e": 3.04}, "O": {"coordination": 3.3, "bond_A": 2.114, "bader_charge_e": -1.36}}, "mean_anion_shifts_from_fluorite_A": {"tetragonal_along_a": 0.267, "polar_along_c": -0.112, "antipolar_along_c": 0.082}, "mean_stress_in_the_plane_GPa": -11.0}, "gap_eV": {"r²SCAN+rVV10": 4.32, "HSE06": 5.48}}}, "across the cation planes": {"motion": "The threefold oxygens go on through a plane of cations, by the Pbcm structure. That moves charge the opposite way to the other two routes.", "barrier_meV_per_formula_unit": {"r²SCAN+rVV10": 141.4, "r²SCAN": 152.7, "PBEsol": 140.8, "LDA": 139.4, "HSE06": 161.5}, "polarisation_uC_per_cm2": {"r²SCAN+rVV10": 66.9, "r²SCAN": 67.9, "PBEsol": 66.9, "LDA": 67.4}, "steepest_slope_as_a_field_there_and_back_MV_per_cm": {"r²SCAN+rVV10": [20.4, 20.9], "r²SCAN": [21.4, 21.7], "PBEsol": [21.3, 21.8], "LDA": [22.4, 24.2]}, "reversed_state's_energy_meV_per_formula_unit": {"r²SCAN+rVV10": 0.2, "r²SCAN": 0.2, "PBEsol": 0.0, "LDA": 0.0}, "r²SCAN+rVV10": {"anions'_mean_travel_against_the_cations_A": 0.685, "effective_charge_of_an_anion_over_that_travel_e": -1.98, "images": {"charge_switched_uC_per_cm2": [0.0, 6.8, 15.4, 25.1, 34.8, 43.8, 52.5, 67.6, 80.5, 90.7, 100.9, 110.4, 119.4, 126.7, 133.8], "energy_meV_per_formula_unit": [0.0, 8.5, 36.2, 75.7, 109.5, 128.2, 133.7, 127.9, 141.5, 132.6, 106.2, 68.9, 31.4, 8.9, 0.2], "largest_force_left_eV_per_A": 0.03}}, "top": {"r²SCAN+rVV10": {"a_b_c_A": [5.134, 4.929, 5.087], "angles_deg": [89.6, 90.1, 90.0], "volume_per_cation_site_A3": 32.18, "by_element": {"Y": {"coordination": 6.6, "bond_A": 2.243, "bader_charge_e": 2.23}, "Hf": {"coordination": 6.3, "bond_A": 2.111, "bader_charge_e": 2.71}, "Ta": {"coordination": 6.1, "bond_A": 2.013, "bader_charge_e": 3.02}, "O": {"coordination": 3.1, "bond_A": 2.1, "bader_charge_e": -1.35}}, "mean_anion_shifts_from_fluorite_A": {"tetragonal_along_a": 0.384, "polar_along_c": 0.702, "antipolar_along_c": 0.692}, "mean_stress_in_the_plane_GPa": -5.8}, "gap_eV": {"r²SCAN+rVV10": 4.15, "HSE06": 5.28}}}}, "easiest_uniform_route": {"r²SCAN+rVV10": "by the tetragonal structure or with the layers changing roles (within 2 meV)", "r²SCAN": "with the layers changing roles", "PBEsol": "with the layers changing roles", "LDA": "by the tetragonal structure", "HSE06": "by the tetragonal structure or with the layers changing roles (within 2 meV)"}, "lowest_free_path_found": {"search": "PET-MAD relaxed 14 paths, towards 3 reversed states. The one that was kept, by its r²SCAN+rVV10 top, began as the route across the cation planes, taken by single rows of oxygen. It has 7 high summits in PET-MAD, of which r²SCAN+rVV10 refined 1.", "barrier_meV_per_formula_unit": {"r²SCAN+rVV10": 33.8, "r²SCAN": 33.4, "PBEsol": 30.9, "LDA": 34.0, "HSE06": 35.7}, "PET-MAD": {"deepest_well_on_the_way_under_both_polar_states_meV_per_formula_unit": 50}, "r²SCAN+rVV10": {"barrier_eV_per_cell": 1.08, "barrier_over_the_lowest_uniform_one": 0.45, "rows_of_oxygen_at_the_top": {"under a fifth of the way": 0, "on their way": 4, "over four fifths of the way": 4}}, "top": {"r²SCAN+rVV10": {"a_b_c_A": [5.134, 4.929, 5.145], "angles_deg": [87.7, 90.1, 90.0], "volume_per_cation_site_A3": 32.52, "by_element": {"Y": {"coordination": 6.5, "bond_A": 2.227, "bader_charge_e": 2.23}, "Hf": {"coordination": 6.6, "bond_A": 2.111, "bader_charge_e": 2.72}, "Ta": {"coordination": 6.8, "bond_A": 2.039, "bader_charge_e": 3.04}, "O": {"coordination": 3.3, "bond_A": 2.107, "bader_charge_e": -1.35}}, "mean_anion_shifts_from_fluorite_A": {"tetragonal_along_a": 0.311, "polar_along_c": 0.865, "antipolar_along_c": 0.862}, "mean_stress_in_the_plane_GPa": -9.6}, "gap_eV": {"r²SCAN+rVV10": 4.25, "HSE06": 5.41}}}, "changes": {"from": "HfO2 with Y on 6.25% of the cation sites and Ta on 6.25% of the cation sites, as a (001) film at 0% biaxial strain", "the barrier to uniform reversal by the tetragonal structure, in meV per formula unit": {"r²SCAN+rVV10": 3.0, "r²SCAN": 21.2, "PBEsol": 20.1, "LDA": -3.6, "HSE06": 0.2, "methods_agree_on_the_sign": "no"}, "the barrier to uniform reversal with the layers changing roles, in meV per formula unit": {"r²SCAN+rVV10": 4.5, "r²SCAN": 5.1, "PBEsol": 2.4, "LDA": 0.3, "HSE06": 1.5, "methods_agree_on_the_sign": "too close to tell"}, "the barrier to uniform reversal across the cation planes, in meV per formula unit": {"r²SCAN+rVV10": -21.2, "r²SCAN": -23.4, "PBEsol": -23.8, "LDA": -21.8, "HSE06": -31.1, "methods_agree_on_the_sign": "yes"}, "the barrier on the lowest free path found, in meV per formula unit": {"r²SCAN+rVV10": -3.9, "r²SCAN": -5.6, "PBEsol": -4.9, "LDA": -2.9, "HSE06": -5.2, "methods_agree_on_the_sign": "yes"}, "the polarisation that reverses by the tetragonal structure, in μC/cm²": {"r²SCAN+rVV10": 6.2, "r²SCAN": 6.7, "PBEsol": 5.9, "LDA": 5.3, "methods_agree_on_the_sign": "yes"}, "the polarisation that reverses across the cation planes, in μC/cm²": {"r²SCAN+rVV10": -1.2, "r²SCAN": -1.7, "PBEsol": -1.0, "LDA": -0.1, "methods_agree_on_the_sign": "too close to tell"}}, "r²SCAN+rVV10_structure_at_the_top_by_the_tetragonal_structure": {"cell_A": [[10.268, 0.0, 0.0], [0.0, 9.859, 0.0], [0.093, -0.121, 10.254]], "fractional_positions": {"Y": "0.9979 0.0000 0.0218; 0.5003 0.5030 0.5205", "Hf": "0.9914 0.0019 0.5250; 0.0038 0.2423 0.2761; 0.0047 0.2455 0.7766; 0.9949 0.4951 0.0243; 0.9956 0.5032 0.5291; 0.0107 0.7481 0.2762; 0.0090 0.7427 0.7804; 0.2562 0.0046 0.2757; 0.2580 0.0078 0.7793; 0.2444 0.2497 0.0264; 0.2432 0.2428 0.5332; 0.2553 0.5001 0.7782; 0.2463 0.7459 0.0298; 0.2400 0.7522 0.5277; 0.4973 0.0037 0.0278; 0.4942 0.0021 0.5256; 0.5103 0.2444 0.2771; 0.5107 0.2489 0.7770; 0.4956 0.5001 0.0247; 0.5070 0.7507 0.2741; 0.7569 0.0013 0.2763; 0.7533 0.0016 0.7775; 0.7424 0.2466 0.0271; 0.7437 0.2465 0.5275; 0.7622 0.5076 0.2771; 0.7554 0.5001 0.7720; 0.7479 0.7477 0.0262; 0.7452 0.7498 0.5232", "Ta": "0.2558 0.5006 0.2826; 0.5065 0.7429 0.7788", "O": "0.1487 0.1200 0.1506; 0.1068 0.1217 0.3993; 0.1432 0.1085 0.6448; 0.1169 0.1278 0.8904; 0.0892 0.3617 0.1395; 0.1658 0.3696 0.3872; 0.0952 0.3608 0.6372; 0.1519 0.3746 0.8942; 0.1571 0.6098 0.1557; 0.1088 0.6153 0.3980; 0.1483 0.6128 0.6503; 0.1071 0.6227 0.9081; 0.1061 0.8554 0.1391; 0.1563 0.8679 0.3855; 0.0815 0.8523 0.6262; 0.1610 0.8644 0.8808; 0.3953 0.1393 0.1500; 0.3582 0.1336 0.4023; 0.3946 0.1384 0.6524; 0.3613 0.1250 0.9069; 0.3308 0.4038 0.1274; 0.4056 0.3927 0.3591; 0.3433 0.3883 0.6337; 0.4024 0.3796 0.8857; 0.4020 0.6410 0.1416; 0.3493 0.6337 0.3892; 0.3957 0.6522 0.6526; 0.3587 0.6313 0.8944; 0.3490 0.8928 0.1283; 0.4055 0.8856 0.3814; 0.3322 0.9010 0.6227; 0.4123 0.8805 0.8752; 0.6433 0.1115 0.1456; 0.6071 0.1216 0.3991; 0.6439 0.1133 0.6446; 0.6075 0.1176 0.8957; 0.5840 0.3544 0.1266; 0.6611 0.3658 0.3816; 0.6055 0.3637 0.6441; 0.6558 0.3691 0.8887; 0.6513 0.6080 0.1360; 0.6162 0.6277 0.3849; 0.6487 0.6268 0.6513; 0.6004 0.6185 0.8889; 0.5992 0.8645 0.1412; 0.6511 0.8766 0.3998; 0.5812 0.8650 0.6496; 0.6528 0.8632 0.8915; 0.8859 0.1353 0.1576; 0.8566 0.1289 0.4038; 0.8941 0.1353 0.6502; 0.8551 0.1336 0.8969; 0.8385 0.3885 0.1286; 0.9129 0.3881 0.3806; 0.8475 0.3889 0.6283; 0.9053 0.3853 0.8795; 0.9038 0.6276 0.1536; 0.8615 0.6316 0.4055; 0.8967 0.6341 0.6523; 0.8548 0.6263 0.9023; 0.8466 0.8771 0.1383; 0.9057 0.8848 0.3794; 0.8326 0.8970 0.6213; 0.8979 0.8797 0.8693"}}, "notes_on_the_results": {"doubts": ["In PET-MAD the free path passes through a structure 50 meV per formula unit below both polar states. The barrier that is given counts from the start, and the climb out of that structure is larger."]}, "run_times": ["tighter r²SCAN+rVV10 relaxations of the phases in our DFT code, 7 runs (96 atoms): 65 to 107 s each on 8 vCPUs (AMD EPYC, AMD EPYC 9755).", "one route's r²SCAN+rVV10 relaxations and elastic bands in our DFT code, with starts and steps from PET-MAD, 3 runs (96 atoms): 980 to 3,416 s each on 8 vCPUs (AMD EPYC 9755, AMD EPYC 9845).", "a search for paths with PET-MAD, and its r²SCAN+rVV10 saddles in our DFT code, 2 runs (96 atoms): 2,008 to 2,278 s each on 16 vCPUs (AMD EPYC 9755, Intel Xeon Platinum 8259CL).", "r²SCAN+rVV10 single points in our DFT code, with a search for lower electronic states and Bader charges (96 atoms): 2,565 s on 8 vCPUs (AMD EPYC 9755).", "the phases, bands and saddle relaxed again in r²SCAN, in our DFT code, with steps from PET-MAD (96 atoms): 3,083 s on 8 vCPUs (AMD EPYC 9755).", "tighter r²SCAN relaxations of the phases in our DFT code (96 atoms): 499 s on 8 vCPUs (AMD EPYC 9755).", "r²SCAN single points in our DFT code, with a search for lower electronic states (96 atoms): 1,214 s on 8 vCPUs (AMD EPYC 9755).", "the phases, bands and saddle relaxed again in PBEsol, in our DFT code, with steps from PET-MAD (96 atoms): 2,054 s on 8 vCPUs (AMD EPYC 9755).", "tighter PBEsol relaxations of the phases in our DFT code (96 atoms): 370 s on 8 vCPUs (AMD EPYC 9755).", "PBEsol single points in our DFT code, with a search for lower electronic states (96 atoms): 346 s on 8 vCPUs (AMD EPYC 9755).", "the phases, bands and saddle relaxed again in LDA, in our DFT code, with steps from PET-MAD (96 atoms): 1,892 s on 8 vCPUs (AMD EPYC 9755).", "tighter LDA relaxations of the phases in our DFT code (96 atoms): 236 s on 8 vCPUs (AMD EPYC 9755).", "LDA single points in our DFT code, with a search for lower electronic states (96 atoms): 287 s on 8 vCPUs (AMD EPYC 9755).", "HSE06 single points in our DFT code, with a search for lower electronic states (96 atoms): 91 s on one H100.", "r²SCAN+rVV10 single points in our DFT code, with a search for lower electronic states and Berry phases (96 atoms): 3,161 s on 8 vCPUs (AMD EPYC 9755).", "r²SCAN single points in our DFT code, with a search for lower electronic states and Berry phases (96 atoms): 2,568 s on 8 vCPUs (AMD EPYC 9755).", "PBEsol single points in our DFT code, with a search for lower electronic states and Berry phases (96 atoms): 724 s on 8 vCPUs (AMD EPYC 9755).", "LDA single points in our DFT code, with a search for lower electronic states and Berry phases (96 atoms): 721 s on 8 vCPUs (AMD EPYC 9755)."]}